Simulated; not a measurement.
{"formula": "Sc8AsSe3S4", "space_group": "R-3m", "property": "Bader charges", "method": {"name": "r²SCAN, with Bader's analysis of the density", "program": "our DFT code", "known_error": "In our tests on over 100 crystals, our DFT code's and VASP's mean charges of an element differed by 0.01 e in the median, and by about 0.3 e at most, in perchlorates, where our DFT code's match a calculation with all the electrons."}, "notes": ["Sites are numbered by element in the order of the structure's list, and are given only where an element's atoms differ by 0.05 e or more.", "A Bader charge is not an oxidation state: in a salt it's usually smaller, and in an alloy it also counts how the atoms share the space.", "Our own script averages the atoms' charges, and gives any maximum of the density on a bond between two like atoms of a non-metal or metalloid to those atoms.", "Electrons between the atoms, as in an electride, count as an atom's unless the density has a maximum there."], "values": {"mean_charges_e": {"Sc": 1.62, "As": -1.81, "Se": -1.45, "S": -1.69}, "charges_of_unlike_sites_e": {"S1": -1.61, "S2": -1.72}, "mean_basin_volumes_Å3": {"Sc": 11.1, "As": 29.0, "Se": 28.7, "S": 25.1}}, "structure": {"cell": {"a": 7.538, "c": 18.553}, "sites": [["Sc", "6c", 0, 0, 0.2403], ["Sc", "18h", 0.1614, 0.8386, 0.0898], ["As", "3a", 0, 0, 0], ["Se", "9e", 0.5, 0, 0], ["S", "3b", 0, 0, 0.5], ["S", "9d", 0.5, 0, 0.5]], "relaxed_in": "r²SCAN", "starting_structure": "a calculated one from the Alexandria database"}, "ground_state": {"method": "r²SCAN", "program": "our DFT code", "energy_above_hull_meV_per_atom": 32, "magnetic_order": "none"}, "run_times": {"this_property": ["Our DFT code, r²SCAN single point with Bader charges (16 atoms, 9×9×9 k-mesh): 21 s on 16 vCPUs (AMD EPYC)."]}}